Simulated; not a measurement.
{"formula": "Ag2SiS3", "space_group": "P2_1/c", "property": "surface energy and band edges", "of": {"face": "(0 0 1)", "termination": "half a plane of Ag, with 2 S at 1.13 Å, Ag at 1.64 Å, S at 2.66 Å, 2 Si at 2.89 Å, S at 3.12 Å, Ag at 4.14 Å, 2 S at 4.65 Å, 2 Ag at 5.81 Å and 2 S at 6.97 Å beneath it as cut"}, "method": {"name": "r²SCAN on a slab, with HSE06 for the band edges that are marked so", "program": "dft", "known_error": "In our tests on ten faces, ionisation energies were on average 0.4 eV off in HSE06 and 0.8 in r²SCAN, and up to 1.1 and 1.7 too low (MgO), and seven faces' affinities 0.3 and 0.4 eV off on average, and up to 0.9 and 1.2; the surface energy is untested."}, "notes": ["The cut leaves half of one plane on each side, and a face that ends in a whole plane can have very different values.", "The cut breaks 9.0 Ag–S (2.63 to 2.64 Å) and 4.5 Ag–Ag (3.06 Å) bonds per nm², besides 4.5 Ag–S (3.15 Å) contacts, for the two new faces together.", "The Ag–Ag pairs were taken for bonds by their distances alone. Here those atoms are at most weakly bonded to each other, so those pairs are better read as contacts.", "The slab is bare and stoichiometric. A learned potential (PET-OMat) chose its cut and starting positions, from which r²SCAN relaxed it, with its middle held. A reconstruction may have been missed.", "The remaining notes are on the crystal's structure and ground state.", "r²SCAN puts Cu's and Ag's filled d levels too high, so such a compound's gap is typically 0.6 to 1.1 eV too narrow, and can close."], "caution": "The crystal's structure or ground state is in some doubt; see the notes after the results.", "values": {"surface_energy_J_per_m2": 0.22, "ionisation_energy_eV": 5.65, "electron_affinity_eV": 3.8, "ionisation_energy_hse06_eV": 6.1, "electron_affinity_hse06_eV": 3.57, "gap_at_face_eV": 1.85, "tensile_surface_stress_averaged_over_directions_N_per_m": -0.4, "outer_atoms_move_out_from_slab_middle_A": {"Ag": -0.87}}, "structure": {"cell": {"a": 6.642, "b": 6.657, "c": 13.241, "beta": 118.19}, "sites": [["Ag", "4e", 0.0089, 0.1092, 0.3931], ["Ag", "4e", 0.2559, 0.5299, 0.7522], ["Si", "4e", 0.3447, 0.6547, 0.4995], ["S", "4e", 0.0589, 0.7499, 0.3485], ["S", "4e", 0.3478, 0.1705, 0.0199], ["S", "4e", 0.391, 0.7035, 0.1501]], "relaxed_in": "r²SCAN", "starting_structure": "a calculated one from the Materials Project", "slab": {"atoms": 48, "thickness_A": 23.3, "surface_cell": {"a": 6.64, "b": 6.66, "gamma": 90.0}}}, "ground_state": {"method": "r²SCAN", "program": "dft", "energy_above_hull_meV_per_atom": 3, "magnetic_order": "none"}, "notes_on_the_results": {"notes": ["Another cut of this face gives 0.22 J/m².", "The remaining notes are on the crystal's structure and ground state.", "Learned potentials relaxed some other structures of this formula and put them higher, and DFT didn't calculate them, so one may still be lower."]}, "run_times": {"this_property": ["The learned potential PET-OMat, first guess at the structure, which DFT may not use (24 atoms): 9 s on 4 vCPUs (Intel Xeon).", "The learned potential PET-OMat, screening and relaxations of candidate slabs, 3 runs (at most 128 atoms): from 2.5 min (1 face) to 10 min (16 faces) on 16 vCPUs, summing to 16 min.", "r²SCAN relaxation in a fixed cell, 10 runs (cell with vacuum): from 42 s (24 atoms, 9 k-points, 6 steps) to 9.2 min (72 atoms, 6 k-points, 8 steps) on 16 vCPUs, summing to 37 min.", "r²SCAN single point, 8 runs: from 14 s (24 atoms, 4 k-points, cell with vacuum) to 67 s (24 atoms, 16 k-points, cell with vacuum) on 4 vCPUs (AMD EPYC), summing to 4.8 min.", "r²SCAN single point, 10 runs: from 7 s (24 atoms, 48 k-points) to 2.4 min (72 atoms, 8 k-points, cell with vacuum) on 16 vCPUs, summing to 12 min.", "r²SCAN single point with band energies, 5 runs (cell with vacuum): from 1.8 min (48 atoms, 16 k-points, bands at 16 k-points) to 9.2 min (72 atoms, 8 k-points, bands at 17 k-points) on 16 vCPUs (AMD EPYC), summing to 20 min.", "r²SCAN single point with band energies (24 atoms, 18 k-points, bands at 1 k-point): 14 s on 4 vCPUs (AMD EPYC).", "HSE06 single point with band energies (24 atoms, 18 k-points, bands at 1 k-point): 2.2 min on 16 vCPUs (AMD EPYC).", "HSE06 single point, 5 runs (cell with vacuum): from 3.8 min (24 atoms, 4 k-points) to 23 min (48 atoms, 4 k-points) on 16 vCPUs, summing to 55 min.", "Together these used 38 vCPU-hours.", "These runs were for 5 cuts of its faces together."]}}